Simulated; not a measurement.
{"formula": "Rb2PaI4Br2", "space_group": "C2/m", "property": "magnetic ground state among collinear orders", "method": {"name": "r²SCAN+rVV10", "program": "dft", "known_error": "On compounds of Ce, Yb and the actinides in our tests, it told rightly whether a magnet has a net moment or is an antiferromagnet in 29 of 41, and gave moments to 30 of 43 that have no magnetic order. Its competing phases and elements may have used any of our builds. Put on one zero, their energies agreed within 0.13 meV per atom in nine of ten, but about one magnetic run in fifty ended in another state."}, "notes": ["The moments are spins alone, and a site's is that within a sphere whose radius is about 0.4 of its atom's shortest bond.", "The values with spin–orbit coupling rest on a further run, with no atom moved and the spins started along c. All the others leave it out.", "Few compounds of Pa have been made, so a missing competing phase is likelier than usual.", "A partly filled 5f shell has several states in r²SCAN, and a calculation can end in one that is up to 0.1 eV per atom above the lowest, with another gap and another ranking of the magnetic orders.", "The moments on protactinium are the spins alone, without the orbital moment, which opposes the spin and is usually as large or larger. The real moments on protactinium, and their order, may be quite different, or they may vanish.", "r²SCAN puts the filled 5f levels of protactinium too high and the empty ones too low, so the real gap may be much wider than r²SCAN's, as it was by 1.5 to 2 eV in our tests of three dioxides.", "With spin–orbit coupling a gap in r²SCAN+rVV10 is usually too narrow, so it needn't be nearer the real one than the gap without."], "caution": "Some of these results are doubtful; see the notes after them.", "structure": {"cell": {"a": 13.688, "b": 8.317, "c": 8.442, "beta": 128.54}, "sites": [["Rb", "4i", 0.2486, 0, 0.7736], ["Pa", "2a", 0, 0, 0], ["I", "8j", 0.0384, 0.2556, 0.2909], ["Br", "4i", 0.2533, 0, 0.1886]], "relaxed_in": "r²SCAN+rVV10", "starting_structure": "a calculated one from the Alexandria database"}, "values": {"magnetic_order": "antiferromagnetic", "kind_of_order_is_decided_in_this_method": false, "net_moment_μB_per_formula_unit": 0.0, "site_moments_μB": {"Pa": [0.98, -0.98]}, "with_spin_orbit": {"sizes_of_spin_moments_μB": {"Pa": 0.9}}, "without_it_on_the_same_k_points": {"sizes_of_spin_moments_μB": {"Pa": 0.98}}, "list_of_orders": [{"order": "the ground state's order (spins opposed in half of the Pa–Pa pairs at 7.96 Å and half at 8.01 Å)", "energy_meV_per_magnetic_atom": -0.4}, {"order": "spins opposed in all of the Pa–Pa pairs at 7.96 Å and all at 8.01 Å", "energy_meV_per_magnetic_atom": -0.3}, {"order": "spins opposed in none of the Pa–Pa pairs at 7.96 Å and all at 8.01 Å", "energy_meV_per_magnetic_atom": -0.2}, {"order": "spins opposed in all of the Pa–Pa pairs at 7.96 Å and none at 8.01 Å", "energy_meV_per_magnetic_atom": -0.2}, {"order": "parallel spins", "energy_meV_per_magnetic_atom": 0}]}, "ground_state": {"method": "r²SCAN+rVV10", "program": "dft", "energy_above_hull_meV_per_atom": 6}, "notes_on_the_results": {"notes": ["By their coarse meshes of k-points, the list's energies can be several meV off.", "The magnetic order is undecided, since the lowest states are too close to rank with confidence. One of them has a net moment of 1.0 μB per formula unit, and the values are for another. Spins are opposed in half of the Pa–Pa pairs at 7.96 Å and in half at 8.01 Å. The spins form alternating (1 1 −1) layers, 5.9 Å apart. With its spins parallel, the net moment is 1.00 μB per formula unit, which counts the spin outside the spheres too. The spins lie 8.0 Å or more apart and hardly couple, so they would be paramagnetic at all but the lowest temperatures.", "This is the lowest state found from six collinear starts. The list's distances and energies, per Pa, are from rougher runs with fewer k-points, on the structure relaxed from parallel spins. With the full k-points, and relaxed only where that promised a gain, this state lies 0.4 meV per Pa below parallel spins. Relaxing this order promised next to no gain, so its structure is the one to which the parallel start relaxed. The gap depends on the order: in r²SCAN+rVV10 and on the same k-points, another state, with a net moment of 1.0 μB per formula unit, has a gap that is 0.07 eV narrower. The list leaves out the state without moments, which lies at +607."]}}